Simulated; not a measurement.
{"formula": "IrPt2Zn3", "space_group": "Cmmm", "property": "orbital make-up of the electronic states", "method": {"name": "r²SCAN, with Löwdin's projections of the states", "program": "our DFT code", "known_error": "In our tests on 61 crystals, our DFT code and VASP agreed within 0.05 eV on a centre and 1 point on a share nine times in ten, but another choice of orbitals often changes a share by 10 to 60% of itself, and typically moves a centre by 0.1 eV, or by 0.3 for an early metal's d and 0.7 for a metal's p."}, "notes": ["Our DFT code projects the states on free atoms' orbitals, made orthogonal by Löwdin's method, and our own script averages over energy, so counts and shares are approximate.", "A shell's centre is the mean energy of the middle 80% of its filled states, over all its element's atoms, and its marks are the means around their 10% and 90% points. Its count includes its share of the bonds, so a formally empty shell has one too.", "In our tests against measurement (in arXiv:1505.05245 and arXiv:2007.11150), r²SCAN put the d states of Zn and Cd 1.6 to 3.2 eV too high.", "Energies are from the Fermi level, and states are counted down to −12 eV, or −17 for Zn 3d. A shell may have gaps between its marks, so its centre is a mean and needn't be a level. Weight in a distant band can pull a mark far out, and the centre too.", "Densities of states are of both spins, and are converged to about 5%, except beside narrow peaks and in dips. Those at the Fermi level are averaged over about 0.1 eV, so beside a steep edge they take in its tail.", "These states are calculated without spin–orbit coupling, which would split Ir 5d and Pt 5d."], "caution": "Some of these results are doubtful; see the notes after them.", "values": {"filled_shells": {"Ir 5d": {"electrons_per_atom": 8.5, "centre_eV": -2.5, "lower_mark_eV": -5.8, "upper_mark_eV": -0.9}, "Pt 5d": {"electrons_per_atom": 9.3, "centre_eV": -3.49, "lower_mark_eV": -6.3, "upper_mark_eV": -1.6}, "Zn 3d": {"electrons_per_atom": 10.0, "centre_eV": -7.29, "lower_mark_eV": -7.8, "upper_mark_eV": -6.0}}, "states_at_the_fermi_level_per_eV_per_atom": 0.16, "mean_states_per_eV_per_atom_in_ranges_from_the_fermi_level": {"−1.5 to 0 eV": 0.58, "−0.3 to 0 eV": 0.18, "0 to 0.3 eV": 0.17, "0 to 1.5 eV": 0.29}, "shares_at_the_fermi_level_percent": {"Ir 5d": 25, "Pt 5d": 24, "Zn 3d": 3, "the rest": 49}, "states_at_the_fermi_level_per_eV_per_atom_of_its_element": {"Ir 5d": 0.24, "Pt 5d": 0.12, "Zn 3d": 0.009}}, "structure": {"cell": {"a": 4.28, "b": 12.84, "c": 6.055}, "sites": [["Ir", "4i", 0, 0.3339, 0], ["Pt", "2a", 0, 0, 0], ["Pt", "2d", 0, 0, 0.5], ["Pt", "4j", 0, 0.3348, 0.5], ["Zn", "4l", 0, 0.5, 0.2452], ["Zn", "8n", 0, 0.1681, 0.2453]], "relaxed_in": "r²SCAN", "starting_structure": "a calculated one from the Alexandria database"}, "ground_state": {"method": "r²SCAN", "program": "our DFT code", "energy_above_hull_meV_per_atom": 13, "magnetic_order": "none"}, "notes_on_the_results": {"notes": ["Within 1.5 eV of the Fermi level the density of states, per eV and atom and averaged over about 0.1 eV, is highest (1.12) at −1.25 eV. Within 1.5 eV of the Fermi level it is lowest (0.16) at −0.05 eV.", "The rest of the states lies in shells that aren't named, such as most elements' outer s, or in no orbital, as between the atoms. At the Fermi level it is so large that the named shells are a poor description. Most metals' empty p shells aren't projected on, so their neighbours' counts and shares take in part of that weight."]}, "run_times": {"this_property": ["Our DFT code, r²SCAN single point with density of states (12 atoms, 486 k-points, 2,816-point k-mesh for the density of states): 40 s on 16 vCPUs (AMD EPYC)."]}}